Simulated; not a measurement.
{"formula": "NaCuMg2F8", "space_group": "Cmmm", "property": "refractive index and optical absorption", "method": {"name": "r²SCAN by independent particles, moved to HSE06's gap, without excitons, local fields, phonons or spin–orbit coupling", "program": "dft", "known_error": "We have no test on magnets, and in our tests on 54 other crystals with direct gaps over 1.2 eV, it missed the refractive index measured below the gap by 3% on average."}, "notes": ["In a magnet one shift for all transitions is crude, and those within an ion's own shell, which colour many such crystals, are missing.", "The onsets share the error of HSE06's gap. In our tests on 44 magnetic insulators of 3d metals, HSE06 missed the measured gap, mostly an edge of absorption, by 0.7 eV on average, and was usually too wide.", "The remaining notes are on the crystal's structure and ground state.", "r²SCAN can choose the wrong magnetic order, or give one to a crystal that really has none."], "caution": "Some of these results are doubtful; see the notes after them.", "structure": {"cell": {"a": 6.564, "b": 6.632, "c": 6.262}, "sites": [["Na", "2a", 0, 0, 0], ["Cu", "2d", 0, 0, 0.5], ["Mg", "4l", 0, 0.5, 0.2459], ["F", "4i", 0, 0.3184, 0], ["F", "4j", 0, 0.2932, 0.5], ["F", "8o", 0.2004, 0, 0.2861]], "relaxed_in": "r²SCAN", "starting_structure": "a calculated one from the Alexandria database"}, "values": {"refractive_index_at_long_wavelengths": 1.53, "electronic_permittivity": 2.33, "refractive_index_at_589_nm": 1.56, "refractive_index_at_589_nm_by_polarisation": {"along a": 1.56, "along b": 1.57, "along c": 1.56}, "birefringence_at_long_wavelengths": 0.002, "birefringence_at_589_nm": 0.008, "abbe_number": 17, "onset_of_direct_absorption_at_1_per_μm_eV": 3.52, "onset_above_band_gap_eV": 0.14, "onset_of_direct_absorption_at_10_per_μm_eV": 3.87, "direct_absorption_at_589_nm_per_μm": 0, "efficiency_of_an_ideal_solar_cell_0.5_μm_thick_by_direct_absorption_percent": 0.9}, "ground_state": {"method": "r²SCAN", "program": "dft", "energy_above_hull_meV_per_atom": 37, "magnetic_order": "antiferromagnetic"}, "notes_on_the_results": {"notes": ["Every transition is moved up by 1.71 eV, which makes the least direct gap 3.43 eV, as in HSE06. The band gap in HSE06 is 3.38 eV, and without phonons nothing is absorbed between the two.", "The transition across r²SCAN's least direct gap is forbidden or nearly so: its Kane energy 2|p|²/m is under 0.01 eV. No transition at that point up to 3.0 eV higher has a mean Kane energy of 1 eV.", "Some polarisation reaches 1 per μm at 3.44 eV, and at 3.54 eV all of them do, a spread of 0.10 eV. By axis, it is first reached at 3.54 eV along a, 3.44 eV along b and 3.50 eV along c. In between, the strongest absorption falls back to 0.65 per μm, at 3.49 eV.", "Up to 10 eV, the mean ε₂, smoothed by 0.1 eV, has peaks of 1.6 at 4.3 eV, 0.88 at 5.7 eV and 2.3 at 6.5 eV.", "The order of its spins splits polarisations that the given structure makes alike, so the spread of the onsets is unsure, and the birefringence may owe something to that order.", "The remaining notes are on the crystal's structure and ground state.", "Without a U, the gap in r²SCAN of a compound with moments on an open d shell can be several times too narrow."]}, "run_times": {"this_property": ["HSE06 single point with band energies (24 atoms, 30 k-points, bands at 6 k-points, spin-polarised): 74 s on 16 vCPUs (Intel Xeon).", "r²SCAN single point with independent-particle optics (24 atoms, 128 k-points, 168 bands, k·p interpolation between the k-points, spin-polarised): 2.9 min on 16 vCPUs (Intel Xeon).", "r²SCAN single point with independent-particle optics (24 atoms, 128 k-points, 1 k-point for the optics, 33 empty bands, spin-polarised): 30 s on 16 vCPUs (Intel Xeon).", "Together these used 74 vCPU-minutes."]}}